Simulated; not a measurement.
{"formula": "Sr2AuAs", "space_group": "Amm2", "property": "relaxed structure and formation energy", "method": {"name": "r²SCAN+rVV10", "program": "dft"}, "notes": ["A learned potential took the relaxation's first steps, and DFT finished it. No distortion of lower symmetry was looked for, except any that an order of spins or orbitals brings, so the crystal may be unstable against one.", "The values with spin–orbit coupling rest on a further run, with no atom moved. All the others leave it out.", "The hull is built from a list of measured and predicted phases of these elements, in the same method. Most of those were relaxed by a learned potential and then loosely by DFT, which in a few left the potential's cell as it was.", "In our tests the cohesive energies of 22 transition metals missed by 0.4 eV per atom on average, and a compound carries its elements' errors in proportion.", "A label such as Sr1 counts that element's sites, in the structure's order.", "The formation energy is relative to fcc Sr (ferromagnetic in r²SCAN+rVV10, unlike the real metal; the moments lower that metal by about 8 meV per Sr atom), fcc Au and grey As."], "caution": "Some of these results are doubtful; see the notes after them.", "values": {"formation_energy_eV_per_atom": -1.069, "energy_above_hull_meV_per_atom": 71, "cohesive_energy_eV_per_atom": 3.76, "band_gap_eV": 0.0, "states_at_fermi_level_per_eV_per_atom": 0.08, "unenhanced_sommerfeld_coefficient_mJ_per_K2_per_mol_of_atoms": 0.18, "density_g_per_cm3": 6.54, "volume_Å3_per_atom": 28.37, "magnetic_order": "none", "formation_energy_with_spin_orbit_eV_per_atom": -1.063, "band_gap_with_spin_orbit_eV": 0.0, "states_at_fermi_level_with_spin_orbit_per_eV_per_atom": 0.09, "dimensions_of_bonding": 3, "is_polar": true, "nearest_neighbours_Å": {"Au–As": 3.0, "Sr–As": 3.19, "Sr–Au": 3.19}, "neighbours": {"Sr1": "4 As at 3.19 Å and 3 Au (1 at 3.24 and 2 at 3.32 Å) [SrAs₄, all to one side, with angles of 84, 92 and 158°]", "Sr2": "4 Au at 3.19 Å and 3 As (1 at 3.26 and 2 at 3.31 Å)", "Au": "2 As at 3.00 Å and 7 Sr (4 at 3.19, 1 at 3.24 and 2 at 3.32 Å)", "As": "2 Au at 3.00 Å and 7 Sr (4 at 3.19, 1 at 3.26 and 2 at 3.31 Å)"}, "shortest_distances_of_other_pairs_Å": {"Sr–Sr": 3.89}, "lowest_mixture_of_other_formulas": [{"formula": "Sr8AuAs5", "space_group": "I-4", "share_of_atoms": 0.7, "formation_energy_eV_per_atom": -1.305, "structure_is_from": "Alexandria"}, {"formula": "SrAu2", "space_group": "Imma", "share_of_atoms": 0.3, "formation_energy_eV_per_atom": -0.754, "structure_is_from": "the Materials Project"}], "energy_above_that_mixture_meV_per_atom": 71}, "structure": {"cell": {"a": 4.585, "b": 4.275, "c": 11.576}, "sites": [["Sr", "2a", 0, 0, 0], ["Sr", "2b", 0.5, 0, 0.272], ["Au", "2a", 0, 0, 0.7198], ["As", "2b", 0.5, 0, 0.5533]], "relaxed_in": "r²SCAN+rVV10", "before_relaxation": {"source": "a calculated one from the Alexandria database", "space_group": "Amm2", "cell": {"a": 4.667, "b": 4.309, "c": 11.696}, "sites": [["Sr", "2a", 0, 0, 0], ["Sr", "2b", 0.5, 0, 0.2715], ["Au", "2a", 0, 0, 0.7203], ["As", "2b", 0.5, 0, 0.5518]]}}, "notes_on_the_results": {"notes": ["The states at the Fermi level are averaged over about 0.1 eV. Its bands overlap so little that this average may be what gives it most of them, so they and the Sommerfeld coefficient are only rough.", "Through its 4 As, Sr1 shares edges with 6 Sr, and corners with 12 Sr (Sr–As–Sr 79 to 158°). Through its 3 As, Sr2 shares edges with 2 Sr, and corners with 14 Sr (Sr–As–Sr 79 to 140°). That count leaves out Au.", "Another structure of this formula, one from the Materials Project in space group Fm-3m, lies 33 meV per atom below the crystal. That structure has a formation energy of −1.102 eV per atom and 27.0 Å³ per atom, and is listed with 4 atoms in its primitive cell. On its own mesh of k-points, that structure's gap is 0.9 eV in r²SCAN+rVV10 (a full calculation, which looks between those k-points, may find it up to 1 eV narrower, or closed).", "No moments survive from a start with parallel spins.", "Any gap is under 0.05 eV, as the valence and conduction bands touch or nearly do. They are at most 0.03 eV apart.", "With spin–orbit coupling it has no gap, as the valence and conduction bands overlap by at least 0.04 eV.", "Its bands, in r²SCAN+rVV10, touch or overlap only slightly, and that functional can close a real gap."], "on_the_method": {"known_error": "On compounds with a large volume per atom in our tests, it missed measured formation enthalpies by 0.06 eV per atom and volumes by 1.7% on average. Its competing phases and elements may have used any of our builds. Put on one zero, their energies agreed within 0.13 meV per atom in nine of ten, but about one magnetic run in fifty ended in another state."}}, "run_times": {"relaxation_and_ground_state": ["The learned potential PET-MAD, first guess at the structure, which DFT may not use (4 atoms): 20 s on 4 vCPUs (AMD EPYC).", "r²SCAN+rVV10 single point, 3 runs (4 atoms): from 7 s (270 k-points, light settings) to 11 s (270 k-points, spin-polarised, light settings) on 4 vCPUs (AMD EPYC), summing to 29 s.", "r²SCAN+rVV10 relaxation (4 atoms, 320 k-points, 7 steps): 20 s on 4 vCPUs (AMD EPYC).", "r²SCAN+rVV10 relaxation (4 atoms, 1,920 k-points, 4 steps): 18 s on 16 vCPUs (AMD EPYC).", "r²SCAN+rVV10 single point with band energies, 2 runs (4 atoms, 420 k-points): 9 s (bands at 318 k-points) and 13 s (bands at 1,044 k-points) on 16 vCPUs (AMD EPYC).", "r²SCAN+rVV10 single point with band energies (4 atoms, 420 k-points, bands at 53 k-points): 16 s on 4 vCPUs (AMD EPYC).", "r²SCAN+rVV10 single point with density of states (4 atoms, 1,500 k-points): 19 s on 16 vCPUs (AMD EPYC).", "r²SCAN+rVV10+SOC single point with density of states (4 atoms, 1,500 k-points): 34 s on 16 vCPUs (AMD EPYC).", "r²SCAN+rVV10+SOC single point with band energies (4 atoms, 1,500 k-points, bands at 13 k-points): 24 s on 16 vCPUs (AMD EPYC).", "Together these used 37 vCPU-minutes."]}}